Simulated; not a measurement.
{"formula": "Ca2LaCu9", "space_group": "R-3m", "property": "plasma frequency and Fermi velocity", "method": {"name": "r²SCAN", "program": "The DFT code and BoltzTraP2 26.3.1", "known_error": "In our tests on 28 metals, its plasma frequencies missed the measured ones by 13% in the median and were mostly too high, most of all in the magnets Fe and FeSn, at 1.7 and 2.6 times the measured."}, "notes": ["BoltzTraP2 interpolated the bands from 2128 irreducible k-points. The sums over the Fermi surface are at 300 K, without spin–orbit coupling. The plasma frequency is Drude's, unscreened. All electrons are taken to have one mean free path λ, which isn't calculated. Correlations that make electrons heavier are left out."], "values": {"plasma_frequency_eV": 3.61, "rms_fermi_velocity_1e5_m_per_s": 3.98, "resistivity_times_mean_free_path_1e-16_ohm_m2": 16.8, "lowest_plasma_frequency_eV": 3.43, "highest_plasma_frequency_eV": 3.97, "resistivity_times_mean_free_path_along_best_axis_1e-16_ohm_m2": 15.1, "resistivity_times_mean_free_path_along_worst_axis_1e-16_ohm_m2": 17.8}, "structure": {"cell": {"a": 5.201, "c": 24.943}, "sites": [["Ca", "6c", 0, 0, 0.1442], ["La", "3a", 0, 0, 0], ["Cu", "3b", 0, 0, 0.5], ["Cu", "6c", 0, 0, 0.3311], ["Cu", "18h", 0.1634, 0.8366, 0.4146]], "relaxed_in": "r²SCAN", "starting_structure": "a calculated one from the Alexandria database"}, "ground_state": {"method": "r²SCAN", "program": "dft", "energy_above_hull_meV_per_atom": 17, "magnetic_order": "none"}, "notes_on_the_results": {"notes": ["The plasma frequency is 3.43 eV in the ab plane and 3.97 along c, with a root mean square of 3.61. On their own k-mesh, these sums have 0.51 states per eV and atom at the Fermi level.", "The resistivity times λ is 17.8 × 10⁻¹⁶ Ω m² in the ab plane and 15.1 along c, with a harmonic mean of 16.8."]}, "run_times": {"this_property": ["r²SCAN single point with band energies (12 atoms, 256 k-points, bands at 48 k-points): 21 s on 4 vCPUs (AMD EPYC).", "r²SCAN single point with band energies, 11 runs (12 atoms, 256 k-points): from 14 s (bands at 132 k-points) to 29 s (bands at 709 k-points) on 16 vCPUs (AMD EPYC), summing to 4.3 min.", "BoltzTraP2, band interpolation and Boltzmann transport, 5 runs (12 atoms, 7 bands): from 4 s (48 irreducible k-points) to 29 s (2,128 irreducible k-points) on 4 vCPUs (AMD EPYC), summing to 53 s.", "Together these used 74 vCPU-minutes."]}}